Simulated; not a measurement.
{"formula": "Y4N3", "space_group": "Pm-3m", "property": "Bader charges", "method": {"name": "r²SCAN, with Bader's analysis of the density", "program": "our DFT code", "known_error": "In our tests on over 100 crystals, our DFT code's and VASP's mean charges of an element differed by 0.01 e in the median, and by about 0.3 e at most, in perchlorates, where our DFT code's match a calculation with all the electrons."}, "notes": ["Sites are numbered by element in the order of the structure's list, and are given only where an element's atoms differ by 0.05 e or more.", "A Bader charge is not an oxidation state: in a salt it's usually smaller, and in an alloy it also counts how the atoms share the space.", "Our own script averages the atoms' charges, and gives any maximum of the density on a bond between two like atoms of a non-metal or metalloid to those atoms.", "Electrons between the atoms, as in an electride, count as an atom's unless the density has a maximum there."], "caution": "The crystal's structure or ground state is in some doubt; see the notes after the results.", "structure": {"cell": {"a": 4.899}, "sites": [["Y", "1a", 0, 0, 0], ["Y", "3c", 0, 0.5, 0.5], ["N", "3d", 0.5, 0, 0]], "relaxed_in": "r²SCAN", "starting_structure": "a calculated one from the Alexandria database"}, "values": {"mean_charges_e": {"Y": 1.65, "N": -2.02}, "charges_of_unlike_sites_e": {"Y1": 1.93, "Y2": 1.56}, "mean_basin_volumes_Å3": {"Y": 15.7, "N": 16.6}, "electrons_outside_the_atoms_per_formula_unit": 0.54}, "ground_state": {"method": "r²SCAN", "program": "our DFT code", "energy_above_hull_meV_per_atom": 94, "magnetic_order": "none"}, "notes_on_the_results": {"notes": ["The density has maxima away from the nuclei, whose 0.54 electrons per formula unit belong to no atom.", "The basins leave out 4% of the cell, where the density is under 0.001 electrons per bohr³ or belongs to no atom.", "The remaining notes are on the crystal's structure and ground state.", "Another structure of this formula, one from Alexandria in space group I4/mmm, lies 25 meV per atom below the crystal."]}, "run_times": {"this_property": ["Our DFT code, r²SCAN single point with Bader charges (7 atoms, 686 k-points): 9 s on 4 vCPUs (AMD EPYC)."]}}